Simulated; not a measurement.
{"formula": "CaSO4", "space_group": "I4_1/amd", "property": "electric field gradients and quadrupole couplings", "method": {"name": "r²SCAN", "program": "dft", "known_error": "In our tests on 74 crystals, 83 quadrupole couplings of various elements lay typically 10% from the measured ones, and within 25% four times in five, though small ones can be far off."}, "notes": ["The gradients are for atoms at rest. Vzz is the tensor's principal value of largest size. A coupling is the size of eQVzz/h, for the isotope's tabulated quadrupole moment Q (Stone, IAEA, INDC(NDS)-0833, 2021).", "The remaining notes are on the crystal's structure and ground state.", "The gap in r²SCAN is typically 20 to 30% too narrow, by our tests."], "structure": {"origin_choice": 2, "cell": {"a": 6.999, "c": 6.06}, "sites": [["Ca", "4a", 0, 0.75, 0.125], ["S", "4b", 0, 0.25, 0.375], ["O", "16h", 0, 0.0812, 0.2279]], "relaxed_in": "r²SCAN", "starting_structure": "a calculated one from the Alexandria database"}, "values": {"sites": {"Ca": {"Vzz_1e21_V_per_m2": -1.74, "asymmetry": 0.0, "isotope": "43Ca", "quadrupole_coupling_size_MHz": 1.71, "highest_NQR_line_MHz": 0.367}, "S": {"Vzz_1e21_V_per_m2": 0.007, "asymmetry": 0.0, "isotope": "33S", "quadrupole_coupling_size_MHz": 0.012, "highest_NQR_line_MHz": 0.006}, "O": {"Vzz_1e21_V_per_m2": 13.9, "asymmetry": 0.04, "Vzz_axis": "towards a neighbouring S", "isotope": "17O", "quadrupole_coupling_size_MHz": 8.6, "highest_NQR_line_MHz": 2.58}}}, "ground_state": {"method": "r²SCAN", "program": "dft", "energy_above_hull_meV_per_atom": 16, "magnetic_order": "none"}, "notes_on_the_results": {"notes": ["Among the atoms of O, Vzz lies along 4 different directions.", "By Löwdin's projections, O's p orbital along the axis of Vzz holds 1.45 electrons, and the two across it 1.78 each on average. These counts move charge from anions to cations, so they compare only between sites with like neighbours, and to about 0.03 electron. In our tests such counts followed large changes of a gradient, but not always those of about 10%.", "The remaining notes are on the crystal's structure and ground state.", "The crystal lies 16 meV per atom above another structure of this formula, a measured one (COD 9017811) in space group Cmcm."]}, "run_times": {"this_property": ["r²SCAN single point with electric field gradients (12 atoms, 256 k-points): 11 s on 4 vCPUs (Intel Xeon).", "r²SCAN single point (12 atoms, 256 k-points): 15 s on 4 vCPUs (Intel Xeon).", "Together these used 1.7 vCPU-minutes."]}}